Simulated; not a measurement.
{"formula": "Sr2ZnUO6", "space_group": "P2_1/c", "property": "large polarons", "method": {"name": "r²SCAN, by Fröhlich's model and Feynman's solution of it, from the band masses, the Born charges and the vibrations at Γ", "program": "dft", "known_error": "In our tests on six simple semiconductors and halides, the electrons' coupling lay within 20% of the value that follows from measurements in five (listed by Devreese, arXiv:cond-mat/0004497) and was half of it in CuCl (whose measured phonon we took from memory), and holes, edges of d or f bands and compounds of Pb, Bi or Po weren't tested."}, "notes": ["Spin–orbit coupling is left out. Where an edge is made of the levels of U, other than s levels, it can change that carrier's mass severalfold, and the other values change with the mass.", "Masses are in electron masses, at the polar phonons' energy from each band edge, and α is the Fröhlich coupling. The model leaves out short-range forces, which can trap a carrier whatever its α.", "Here k is in the reciprocal vectors of the cell that is given.", "The remaining notes are on the crystal's structure and ground state.", "Where empty 5f levels set the gap, that in r²SCAN can be far narrower than a hybrid functional's, and we haven't tested it against measurement.", "With spin–orbit coupling a gap in r²SCAN is usually too narrow, so it needn't be nearer the real one than the gap without."], "structure": {"cell": {"a": 5.797, "b": 5.835, "c": 10.01, "beta": 125.14}, "sites": [["Sr", "4e", 0.2407, 0.0356, 0.7484], ["Zn", "2a", 0, 0, 0], ["U", "2d", 0.5, 0, 0.5], ["O", "4e", 0.1769, 0.2097, 0.4618], ["O", "4e", 0.2496, 0.7161, 0.459], ["O", "4e", 0.3279, 0.0189, 0.252]], "relaxed_in": "r²SCAN", "starting_structure": "a calculated one from the Materials Project"}, "values": {"electron_frohlich_coupling": null, "electron_polaron_binding_meV": null, "electron_polaron_mass_m_e": null, "hole_frohlich_coupling": null, "hole_polaron_binding_meV": null, "hole_polaron_mass_m_e": null, "mean_longitudinal_polar_phonon_meV": 56}, "ground_state": {"method": "r²SCAN", "program": "dft", "energy_above_hull_meV_per_atom": 35, "magnetic_order": "none"}, "notes_on_the_results": {"notes": ["ε∞ is 4.30 and ε₀ is 16.9, and 1/ε∞ − 1/ε₀, as a mean over directions, is 0.174. The longitudinal polar modes that screen most lie between 26 and 83 meV. One mean stands for them only roughly.", "Electrons, at the zone-boundary point k = (0.5, 0, 0): their bands are flat in some direction, so they have no mass, and the model doesn't apply.", "Holes, at the zone-boundary point k = (0.5, 0, 0): the conductivity mass is 1.3, and α uses ⟨√m⟩² = 1.7. Summed over the polar modes, α is 3.58, and with a mean phonon of 56 meV the length √(ħ/2mω) is 6.4 Å. The polaron is bound by 211 meV, and its mass is 3.9. With the band's anisotropy, the coupling is taken to add to the polaron's mass as α = 4.44 would in a round band. By direction and band, the masses run from about 0.59 to 3.7 or more, so one mass stands for them only roughly. None of these numbers for the holes counts as a value, since in r²SCAN another valley at the zone-boundary point k = (0, 0.5, 0.5), or a flat stretch of the band, lies within 0.05 eV of their edge, and the model leaves that out."]}, "run_times": {"this_property": ["r²SCAN DFPT Γ-point phonons, permittivity and Born charges with their ground state (20 atoms, 60 k-points, 96-point k-mesh for the field's response in a reduced basis): 17 min on 16 vCPUs (Intel Xeon).", "r²SCAN single point with band energies, 2 runs (20 atoms, 36 k-points): 7 s (bands at 35 k-points) and 25 s (bands at 105 k-points) on 16 vCPUs (Intel Xeon).", "r²SCAN single point with band energies, 2 runs (20 atoms, 36 k-points): 26 s (bands at 9 k-points) and 29 s (bands at 14 k-points) on 4 vCPUs (Intel Xeon).", "Together these used 4.8 vCPU-hours."]}}